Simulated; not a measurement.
{"formula": "K4MnCl6", "space_group": "Im-3m", "property": "magnetic ground state among collinear orders", "method": {"name": "r²SCAN+U+rVV10 (U = 1.7 eV on Mn)", "program": "dft", "known_error": "On oxides and halides with a U in our tests, it told rightly whether a magnet has a net moment or is an antiferromagnet in 158 of 184, missed measured ordered moments by 0.3 μB on average, and gave an order to 10 of 11 that really have none. Its competing phases and elements may have used one too. Put on one zero, their energies agreed within 0.13 meV per atom in nine of ten, but about one magnetic run in fifty ended in another state."}, "notes": ["The moments are spins alone, and a site's is that within a sphere whose radius is about 0.4 of its atom's shortest bond.", "A real form can lie above another if it is made at high pressure or temperature. DFT can also misrank two forms, as r²SCAN puts rutile above anatase, and hcp Co above bcc.", "In our tests on five chlorides and bromides, the gap in r²SCAN with a U was up to 1.5 eV too narrow."], "caution": "Some of these results are doubtful; see the notes after them.", "values": {"magnetic_order": "antiferromagnetic", "kind_of_order_is_decided_in_this_method": true, "net_moment_μB_per_formula_unit": 0.0, "site_moments_μB": {"Mn": [4.5, -4.5]}, "list_of_orders": [{"order": "the ground state's order (spins opposed in half of the Mn–Mn pairs at 7.61 Å)", "energy_meV_per_magnetic_atom": -0.5}, {"order": "spins opposed in all of the Mn–Mn pairs at 7.61 Å", "energy_meV_per_magnetic_atom": -0.1}, {"order": "parallel spins", "energy_meV_per_magnetic_atom": 0}]}, "structure": {"cell": {"a": 8.789}, "sites": [["K", "8c", 0.25, 0.25, 0.25], ["Mn", "2a", 0, 0, 0], ["Cl", "12e", 0.2915, 0, 0]], "relaxed_in": "r²SCAN+U+rVV10 (U = 1.7 eV on Mn)", "starting_structure": "a calculated one from the Materials Project"}, "ground_state": {"method": "r²SCAN+U+rVV10", "program": "dft", "energy_above_hull_meV_per_atom": 65}, "notes_on_the_results": {"notes": ["By their coarse meshes of k-points, the list's energies can be several meV off.", "The crystal lies 65 meV per atom above another structure of this formula, one built by analogy with a form of K₄MnBr₆, in space group R-3c.", "Spins are opposed in half of the Mn–Mn pairs at 7.61 Å and in 2/3 at 8.79 Å. The spins form alternating (110) layers, 6.2 Å apart. With its spins parallel, the net moment is 5.00 μB per formula unit, which counts the spin outside the spheres too. The spins lie 7.6 Å or more apart and hardly couple, so they would be paramagnetic at all but the lowest temperatures.", "This is the lowest state found from three collinear starts. The list's distances and energies, per Mn, are from rougher runs with fewer k-points, on the structure relaxed from parallel spins. With the full k-points, and relaxed only where that promised a gain, this state lies 0.5 meV per Mn below parallel spins. Relaxing this order promised next to no gain, so its structure is the one to which the parallel start relaxed."]}}